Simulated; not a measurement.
{"formula": "EuBe13", "space_group": "Fm-3c", "property": "plasma frequency and Fermi velocity", "method": {"name": "r²SCAN", "program": "The DFT code and BoltzTraP2 26.3.1", "known_error": "In our tests on 28 metals, its plasma frequencies missed the measured ones by 13% in the median and were mostly too high, most of all in the magnets Fe and FeSn, at 1.7 and 2.6 times the measured."}, "notes": ["BoltzTraP2 interpolated the bands from 35 irreducible k-points. The sums over the Fermi surface are at 300 K, without spin–orbit coupling. The plasma frequency is Drude's, unscreened. All electrons are taken to have one mean free path λ, which isn't calculated. Correlations that make electrons heavier are left out.", "These are the figures of the magnetic order that is given, and can change much with that order.", "The remaining notes are on the crystal's structure and ground state.", "r²SCAN puts Eu's filled 4f levels too high, which narrows the gap of a compound of divalent Eu or closes it, and its volume can be 5% too small. It also binds trivalent Eu too weakly, by about 0.6 eV for each Eu atom beyond its usual error, in our test against measurement.", "r²SCAN can choose the wrong magnetic order in a metal."], "values": {"plasma_frequency_eV": 2.85, "rms_fermi_velocity_1e5_m_per_s": 3.62, "resistivity_times_mean_free_path_1e-16_ohm_m2": 24.9, "spin_polarisation_of_current_percent": 1}, "structure": {"cell": {"a": 10.291}, "sites": [["Eu", "8a", 0.25, 0.25, 0.25], ["Be", "8b", 0, 0, 0], ["Be", "96i", 0, 0.1125, 0.1761]], "relaxed_in": "r²SCAN", "starting_structure": "a calculated one from the Materials Project"}, "ground_state": {"method": "r²SCAN", "program": "dft", "energy_above_hull_meV_per_atom": 0, "magnetic_order": "ferromagnetic"}, "notes_on_the_results": {"notes": ["The mean plasma frequency is 2.02 eV for the majority spin and 2.01 eV for the minority spin, which add in squares. In these sums the two spins have 0.18 and 0.05 states per eV and atom, with root-mean-square velocities of 2.92 and 5.37 × 10⁵ m/s. With one relaxation time, the current's spin polarisation is 1%, in favour of the majority spin."]}, "run_times": {"this_property": ["r²SCAN single point with band energies, 3 runs (28 atoms, 7×7×7 k-mesh, spin-polarised): from 11 s (bands at 20 k-points) to 35 s (bands at 320 k-points) on 16 vCPUs (AMD EPYC), summing to 58 s.", "BoltzTraP2, band interpolation and Boltzmann transport, 2 runs (28 atoms): 9 s (24 bands, 20 irreducible k-points) and 9 s (26 bands, 35 irreducible k-points) on 4 vCPUs (AMD EPYC).", "Together these used 17 vCPU-minutes."]}}